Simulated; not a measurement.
{"formula": "Cr2(CN2)3", "space_group": "R-3c", "property": "infrared spectrum", "method": {"name": "r²SCAN, from the harmonic vibrations at Γ and the Born charges, with those charges from Berry phases, and with the electronic permittivity in HSE06", "program": "dft", "known_error": "In our tests of r²SCAN on 200 measured infrared and Raman lines of 41 crystals, half of the frequencies were within 1.6% and nine in ten within 7%, soft ones worst, but no intensity was compared with a measurement; none of those tests was on a magnet."}, "notes": ["By symmetry, the optical modes are 5A1g + 11Eg, seen in Raman spectra alone; 5A2u + 10Eu, seen in infrared spectra alone; and 5A1u + 6A2g, seen in neither.", "Only a few kinds of bond are examined in naming a mode's motion, so it may also stretch others.", "The lines are at their harmonic, transverse frequencies. Stability away from Γ wasn't calculated. Intensities are areas, averaged over directions and for a mole of the formula as it's written. A relative one has the largest as 100, and is null where symmetry forbids the line. Brackets give the direction of the field that is absorbed. Only the main shares of the kinetic energy are given.", "The remaining notes are on the crystal's structure and ground state.", "r²SCAN can choose the wrong magnetic order, or give one to a crystal that really has none."], "caution": "Some of these results are doubtful; see the notes after them.", "structure": {"cell": {"a": 5.497, "c": 27.957}, "sites": [["Cr", "12c", 0, 0, 0.1652], ["C", "18e", 0.3165, 0, 0.25], ["N", "36f", 0.0018, 0.3811, 0.5405]], "relaxed_in": "r²SCAN", "starting_structure": "a calculated one from the Materials Project"}, "values": {"infrared_active_lines": 15, "strongest_line_cm-1": 2063, "its_intensity_km_per_mol": 14925, "total_intensity_km_per_mol": 20549, "highest_polar_longitudinal_frequency_cm-1": 2226, "lines": [{"frequency_cm-1": 77, "symmetry": "Eu (⊥ c)", "relative_intensity": 0, "raman_active": false, "kinetic_energy": "Cr 56%, N 44%"}, {"frequency_cm-1": 192, "symmetry": "Eg", "relative_intensity": null, "raman_active": true, "kinetic_energy": "N 69%, C 29%", "motion": "shifts CN₂ groups"}, {"frequency_cm-1": 199, "symmetry": "A2u (∥ c)", "relative_intensity": 0, "raman_active": false, "kinetic_energy": "N 76%, C 23%", "motion": "shifts CN₂ groups"}, {"frequency_cm-1": 224, "symmetry": "A2g", "relative_intensity": null, "raman_active": false, "kinetic_energy": "N 46%, Cr 28%, C 26%", "motion": "shifts CN₂ groups"}, {"frequency_cm-1": 231, "symmetry": "A1u", "relative_intensity": null, "raman_active": false, "kinetic_energy": "N 92%", "motion": "turns CN₂ groups"}, {"frequency_cm-1": 242, "symmetry": "A1g", "relative_intensity": null, "raman_active": true, "kinetic_energy": "Cr 67%, N 20%"}, {"frequency_cm-1": 252, "symmetry": "Eu (⊥ c)", "relative_intensity": 0, "raman_active": false, "kinetic_energy": "N 65%, C 30%", "motion": "shifts CN₂ groups"}, {"frequency_cm-1": 264, "symmetry": "Eg", "relative_intensity": null, "raman_active": true, "kinetic_energy": "N 77%, Cr 16%", "motion": "turns CN₂ groups"}, {"frequency_cm-1": 266, "symmetry": "A2g", "relative_intensity": null, "raman_active": false, "kinetic_energy": "Cr 60%, N 34%"}, {"frequency_cm-1": 291, "symmetry": "Eg", "relative_intensity": null, "raman_active": true, "kinetic_energy": "Cr 66%, N 23%"}, {"frequency_cm-1": 301, "symmetry": "A1g", "relative_intensity": null, "raman_active": true, "kinetic_energy": "N 80%", "motion": "turns CN₂ groups"}, {"frequency_cm-1": 326, "symmetry": "Eg", "relative_intensity": null, "raman_active": true, "kinetic_energy": "Cr 77%, N 17%"}, {"frequency_cm-1": 335, "symmetry": "Eu (⊥ c)", "relative_intensity": 1, "raman_active": false, "kinetic_energy": "N 58%, C 25%, Cr 17%", "motion": "shifts CN₂ groups"}, {"frequency_cm-1": 363, "symmetry": "Eg", "relative_intensity": null, "raman_active": true, "kinetic_energy": "N 64%, C 25%", "motion": "stretches Cr–N"}, {"frequency_cm-1": 367, "symmetry": "A1u", "relative_intensity": null, "raman_active": false, "kinetic_energy": "Cr 97%"}, {"frequency_cm-1": 371, "symmetry": "Eu (⊥ c)", "relative_intensity": 2, "raman_active": false, "kinetic_energy": "N 60%, Cr 23%, C 18%", "motion": "shifts CN₂ groups"}, {"frequency_cm-1": 393, "symmetry": "A2g", "relative_intensity": null, "raman_active": false, "kinetic_energy": "N 76%", "motion": "turns CN₂ groups"}, {"frequency_cm-1": 395, "symmetry": "A2u (∥ c)", "relative_intensity": 17, "raman_active": false, "kinetic_energy": "Cr 45%, N 44%", "motion": "stretches Cr–N"}, {"frequency_cm-1": 396, "symmetry": "A1g", "relative_intensity": null, "raman_active": true, "kinetic_energy": "N 55%, C 26%, Cr 18%", "motion": "stretches Cr–N"}, {"frequency_cm-1": 400, "symmetry": "Eg", "relative_intensity": null, "raman_active": true, "kinetic_energy": "N 77%", "motion": "turns CN₂ groups"}, {"frequency_cm-1": 402, "symmetry": "Eu (⊥ c)", "relative_intensity": 2, "raman_active": false, "kinetic_energy": "N 62%, Cr 20%, C 18%", "motion": "turns CN₂ groups"}, {"frequency_cm-1": 411, "symmetry": "Eg", "relative_intensity": null, "raman_active": true, "kinetic_energy": "N 54%, C 29%, Cr 17%", "motion": "shifts CN₂ groups"}, {"frequency_cm-1": 414, "symmetry": "Eu (⊥ c)", "relative_intensity": 0, "raman_active": false, "kinetic_energy": "N 53%, Cr 29%, C 18%", "motion": "stretches Cr–N"}, {"frequency_cm-1": 432, "symmetry": "A1u", "relative_intensity": null, "raman_active": false, "kinetic_energy": "N 58%, C 41%", "motion": "shifts CN₂ groups"}, {"frequency_cm-1": 436, "symmetry": "A2g", "relative_intensity": null, "raman_active": false, "kinetic_energy": "N 67%, C 30%", "motion": "shifts CN₂ groups"}, {"frequency_cm-1": 458, "symmetry": "A2u (∥ c)", "relative_intensity": 2, "raman_active": false, "kinetic_energy": "N 67%, C 26%", "motion": "turns CN₂ groups"}, {"frequency_cm-1": 633, "symmetry": "Eg", "relative_intensity": null, "raman_active": true, "kinetic_energy": "C 55%, N 45%", "motion": "bends CN₂ groups"}, {"frequency_cm-1": 640, "symmetry": "Eu (⊥ c)", "relative_intensity": 2, "raman_active": false, "kinetic_energy": "C 51%, N 46%", "motion": "bends CN₂ groups"}, {"frequency_cm-1": 645, "symmetry": "A2g", "relative_intensity": null, "raman_active": false, "kinetic_energy": "C 54%, N 46%", "motion": "bends CN₂ groups"}, {"frequency_cm-1": 647, "symmetry": "A2u (∥ c)", "relative_intensity": 0, "raman_active": false, "kinetic_energy": "C 50%, N 50%", "motion": "bends CN₂ groups"}, {"frequency_cm-1": 690, "symmetry": "Eg", "relative_intensity": null, "raman_active": true, "kinetic_energy": "C 54%, N 46%", "motion": "bends CN₂ groups"}, {"frequency_cm-1": 696, "symmetry": "Eu (⊥ c)", "relative_intensity": 1, "raman_active": false, "kinetic_energy": "C 52%, N 47%", "motion": "bends CN₂ groups"}, {"frequency_cm-1": 709, "symmetry": "A1g", "relative_intensity": null, "raman_active": true, "kinetic_energy": "C 55%, N 45%", "motion": "bends CN₂ groups"}, {"frequency_cm-1": 713, "symmetry": "A1u", "relative_intensity": null, "raman_active": false, "kinetic_energy": "C 51%, N 49%", "motion": "bends CN₂ groups"}, {"frequency_cm-1": 1345, "symmetry": "Eu (⊥ c)", "relative_intensity": 0, "raman_active": false, "kinetic_energy": "N 100%", "motion": "stretches C–N symmetrically"}, {"frequency_cm-1": 1347, "symmetry": "A1u", "relative_intensity": null, "raman_active": false, "kinetic_energy": "N 99%", "motion": "stretches C–N symmetrically"}, {"frequency_cm-1": 1360, "symmetry": "Eg", "relative_intensity": null, "raman_active": true, "kinetic_energy": "N 100%", "motion": "stretches C–N symmetrically"}, {"frequency_cm-1": 1369, "symmetry": "A1g", "relative_intensity": null, "raman_active": true, "kinetic_energy": "N 100%", "motion": "stretches C–N symmetrically"}, {"frequency_cm-1": 2051, "symmetry": "Eg", "relative_intensity": null, "raman_active": true, "kinetic_energy": "C 72%, N 28%", "motion": "stretches C–N antisymmetrically"}, {"frequency_cm-1": 2063, "symmetry": "A2u (∥ c)", "relative_intensity": 100, "raman_active": false, "kinetic_energy": "C 74%, N 26%", "motion": "stretches C–N antisymmetrically"}, {"frequency_cm-1": 2069, "symmetry": "Eu (⊥ c)", "relative_intensity": 8, "raman_active": false, "kinetic_energy": "C 72%, N 28%", "motion": "stretches C–N antisymmetrically"}, {"frequency_cm-1": 2196, "symmetry": "A2g", "relative_intensity": null, "raman_active": false, "kinetic_energy": "C 70%, N 30%", "motion": "stretches C–N antisymmetrically"}]}, "ground_state": {"method": "r²SCAN", "program": "dft", "energy_above_hull_meV_per_atom": 51, "magnetic_order": "ferromagnetic"}, "notes_on_the_results": {"notes": ["The field's k-mesh was a little too coarse. So HSE06's response is corrected by half of the change that PBEsol+U shows from that mesh to a converged one, since HSE06's electronic permittivity changed by about that share in our tests. Uncorrected, the mean electronic permittivity is 5.54. In our tests HSE06's electronic permittivity was 5% below the measured one in MnO, and 7 to 25% below PBEsol+U's in four oxides.", "The Born charges, as means over directions and each element's atoms, are 3.65 for Cr, 1.92 for C and −2.18 for N. A line's dipole needn't follow from the mean Born charges, since their principal values run from 2.85 to 5.25 for Cr, from −0.14 to 5.82 for C and from −4.84 to −0.41 for N.", "The remaining notes are on the crystal's structure and ground state.", "Without a U, the gap in r²SCAN of a compound with moments on an open d shell can be several times too narrow."]}, "run_times": {"this_property": ["r²SCAN finite-difference Γ-point phonons with their ground state (22 atoms, 64 k-points, spin-polarised): 4.0 min on 16 vCPUs (AMD EPYC).", "r²SCAN single point with Berry-phase polarisation, 12 runs (22 atoms, 6×6×6 k-mesh, spin-polarised): 56 s to 3.1 min each on 16 vCPUs (AMD EPYC), summing to 29 min.", "HSE06 single point (22 atoms, 25 k-points, spin-polarised): 29 s on 16 vCPUs (AMD EPYC).", "HSE06 DFPT permittivity and Born charges with their ground state (22 atoms, 25 k-points, spin-polarised): 12 min on 32 vCPUs (AMD EPYC).", "PBEsol+U single point, 2 runs (22 atoms, spin-polarised): 11 s (49 k-points) and 18 s (196 k-points) on 4 vCPUs (AMD EPYC).", "PBEsol+U single point with band energies, 4 runs (22 atoms, 196 k-points, spin-polarised): from 11 s (bands at 38 k-points) to 23 s (bands at 37 k-points) on 16 vCPUs (AMD EPYC), summing to 60 s.", "PBEsol+U DFPT permittivity and Born charges with their ground state, 2 runs (22 atoms, spin-polarised): 82 s (25 k-points) and 2.8 min (64 k-points, 256-point k-mesh for the field's response in a reduced basis) on 16 vCPUs (AMD EPYC).", "Together these used 16 vCPU-hours."]}}